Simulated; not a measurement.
{"formula": "Al(SH)S", "space_group": "Cmc2_1", "property": "effective masses", "method": {"name": "r²SCAN+rVV10 without spin–orbit coupling or phonons, as the bare bands' conductivity masses, averaged over each edge's carriers at 300 K", "program": "The DFT code and BoltzTraP2 26.3.1", "known_error": "In our tests against HSE06 with spin–orbit coupling, r²SCAN's mean masses were 8% off for the electrons of 12 semiconductors and 13% off for the holes of nine, which were mostly too light."}, "notes": ["The layers lie in the ac plane.", "A carrier's mass is the harmonic mean over directions.", "The distance to the next band is the least at one k-point, among the states within 0.1 eV of the edge.", "Values are capped at 50 mₑ. A heavier mass is only rough, and the interpolation's noise can make it far too light.", "Coordinates of k are in the reciprocal axes of the conventional cell.", "The remaining notes are on the crystal's structure and ground state.", "The gap in r²SCAN+rVV10 is typically 20 to 30% too narrow, by our tests."], "values": {"electron_mass_mₑ": 0.42, "electron_masses_by_direction_mₑ": {"along a": 0.22, "along c": 0.63, "along b": 1.1}, "electron_mass_within_layers_mₑ": 0.32, "electron_density_of_states_mass_mₑ": 0.51, "effective_density_of_conduction_states_at_300_K_per_cm3": 9.2e+18, "conduction_bottom_at": "Γ", "distance_to_the_next_conduction_band_eV": 1.56, "hole_mass_mₑ": 0.58, "hole_masses_by_direction_mₑ": {"along a": 0.26, "along c": 0.76, "along b": "over 50"}, "hole_mass_within_layers_mₑ": 0.39, "hole_density_of_states_mass_mₑ": 1.7, "effective_density_of_valence_states_at_300_K_per_cm3": 5.5e+19, "valence_top_at": "zone-boundary point k = (0, 1, 0)", "distance_to_the_next_valence_band_eV": 0.63}, "structure": {"cell": {"a": 3.456, "b": 16.533, "c": 4.846}, "sites": [["Al", "4a", 0, 0.1908, 0], ["H", "4a", 0, 0.4347, 0.2621], ["S", "4a", 0, 0.2069, 0.502], ["S", "4a", 0, 0.4093, 0.5264]], "relaxed_in": "r²SCAN+rVV10", "starting_structure": "a calculated one, made by putting other elements into a structure from the Materials Project or the Crystallography Open Database and relaxing it with the learned potential PET-OMat"}, "ground_state": {"method": "r²SCAN+rVV10", "program": "dft", "energy_above_hull_meV_per_atom": 15, "magnetic_order": "none"}, "notes_on_the_results": {"notes": ["The valence band comes within 0.02 eV of its top at Γ too.", "Holes, whose edge lies at the zone-boundary point k = (0, 1, 0): 0.26 mₑ along a, 0.76 along c and 3600 along b, with a harmonic mean of 0.58. Within the layers the mass runs from 0.26 mₑ along a to 0.76 along c, with a harmonic mean of 0.39. Their band comes within 0.02 eV of that edge at Γ, where the gap counts as direct. Their density-of-states mass, with all bands and valleys, is 1.69 mₑ. At the edge's own wavevector, the next band lies 0.82 eV lower. Among the states within 0.1 eV of the edge, that vertical distance falls to about 0.63 eV."]}, "run_times": {"this_property": ["r²SCAN+rVV10 single point with band energies, 3 runs (8 atoms, 60 k-points): from 5 s (bands at 1 k-point) to 8 s (bands at 117 k-points) on 4 vCPUs (AMD EPYC), summing to 21 s.", "r²SCAN+rVV10 single point with band energies, 4 runs (8 atoms, 60 k-points): from 5 s (bands at 228 k-points) to 8 s (bands at 320 k-points) on 16 vCPUs (AMD EPYC), summing to 24 s.", "BoltzTraP2, band interpolation and Boltzmann transport (8 atoms, 2 bands, 650 irreducible k-points): 32 s on 4 vCPUs (AMD EPYC).", "Together these used 9.9 vCPU-minutes."]}}